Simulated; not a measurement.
{"series": "The ions of HfHX2, in the gas", "what_changes": "the ligand X", "about": "These values are gathered from the members' own records, and the series may have further members that aren't given here. A pair of members is compared in the methods that have both. The methods disagree on it if two put it in opposite orders, each by more than any stated margin, and it's otherwise too close to tell if one is within that margin. Signs are counted likewise. A percentage is null where the mean size is within the margin. Agreement between methods doesn't show that they're right.", "quantities": [{"quantity": "the vertical ionisation energy, in eV", "methods_and_checks": ["Single points in PySCF, in a triple-zeta basis with diffuse functions (quadruple zeta for CCSD(T)), on ωB97X-D3(BJ) structures, with a shared spin–orbit shift and, unless the value is vertical, zero-point energy. A member may never have been made. The check that follows covers only the members that are marked as within it. On 24 measured vertical ionisation energies of transition metals' compounds (d⁰ and d¹⁰ halides and oxides, metallocenes and two carbonyls), ωB97M-V is off by a mean of 0.22 eV (2.3%), which passes the limit of 5% that was set beforehand, as do its trends."], "members": [{"member": "HfCp2H (X = Cp)", "ωB97M-V": 5.7, "PBE0-D3(BJ)": 5.75, "r²SCAN-D4": 5.87, "B2GP-PLYP-D3(BJ)": 5.69}, {"member": "HfHF2 (X = F)", "ωB97M-V": 8.11, "PBE0-D3(BJ)": 8.22, "r²SCAN-D4": 8.3, "B2GP-PLYP-D3(BJ)": 8.15, "CCSD(T)": 8.1}, {"member": "HfHCl2 (X = Cl)", "ωB97M-V": 7.97, "PBE0-D3(BJ)": 8.02, "r²SCAN-D4": 8.09, "B2GP-PLYP-D3(BJ)": 7.97, "CCSD(T)": 7.95}, {"member": "HfH(NMe2)2 (X = NMe2, dimethylamido)", "ωB97M-V": 5.89, "PBE0-D3(BJ)": 5.91, "r²SCAN-D4": 5.99, "B2GP-PLYP-D3(BJ)": 5.82, "CCSD(T)": 5.86}], "agreement": {"margin": 0.05, "all methods": {"on_each_member's_sign": {"agree": 4, "disagree": 0}, "on_each_pair's_order": {"agree": 6, "disagree": 0}}, "PBE0-D3(BJ) against ωB97M-V": {"on_each_member's_sign": {"agree": 4, "disagree": 0}, "on_each_pair's_order": {"agree": 6, "disagree": 0}, "mean_difference": 0.0575, "mean_absolute_difference_as_percent_of_the_mean_size": 0.8, "mean_absolute_difference_in_changes_between_members_as_percent_of_their_mean_size": 2.9}, "r²SCAN-D4 against ωB97M-V": {"on_each_member's_sign": {"agree": 4, "disagree": 0}, "on_each_pair's_order": {"agree": 6, "disagree": 0}, "mean_difference": 0.145, "mean_absolute_difference_as_percent_of_the_mean_size": 2.1, "mean_absolute_difference_in_changes_between_members_as_percent_of_their_mean_size": 3.4}, "B2GP-PLYP-D3(BJ) against ωB97M-V": {"on_each_member's_sign": {"agree": 4, "disagree": 0}, "on_each_pair's_order": {"agree": 6, "disagree": 0}, "mean_difference": -0.01, "mean_absolute_difference_as_percent_of_the_mean_size": 0.4, "mean_absolute_difference_in_changes_between_members_as_percent_of_their_mean_size": 3.7}, "CCSD(T) against ωB97M-V": {"on_each_member's_sign": {"agree": 3, "disagree": 0}, "on_each_pair's_order": {"agree": 3, "disagree": 0}, "mean_difference": -0.02, "mean_absolute_difference_as_percent_of_the_mean_size": 0.3, "mean_absolute_difference_in_changes_between_members_as_percent_of_their_mean_size": 0.9}}}, {"quantity": "the adiabatic ionisation energy, in eV", "methods_and_checks": ["Single points in PySCF, in a triple-zeta basis with diffuse functions (quadruple zeta for CCSD(T)), on ωB97X-D3(BJ) structures, with a shared spin–orbit shift and, unless the value is vertical, zero-point energy. A member may never have been made. Each ion has the lowest form that any start reached. Other isomers weren't searched for, and may lie lower. The check that follows covers only the members that are marked as within it. On 23 measured adiabatic ionisation energies of transition metals' compounds (small oxides, carbonyls, Cp compounds and three monofluorides), ωB97M-V is off by a mean of 0.22 eV (2.9%), which passes the limit of 5% that was set beforehand, as do its trends."], "members": [{"member": "HfCp2H (X = Cp)", "ωB97M-V": 5.65, "PBE0-D3(BJ)": 5.67, "r²SCAN-D4": 5.78, "B2GP-PLYP-D3(BJ)": 5.64}, {"member": "HfHF2 (X = F)", "ωB97M-V": 7.66, "PBE0-D3(BJ)": 7.7, "r²SCAN-D4": 7.72, "B2GP-PLYP-D3(BJ)": 7.69, "CCSD(T)": 7.68}, {"member": "HfHCl2 (X = Cl)", "ωB97M-V": 7.57, "PBE0-D3(BJ)": 7.55, "r²SCAN-D4": 7.58, "B2GP-PLYP-D3(BJ)": 7.56, "CCSD(T)": 7.58}, {"member": "HfH(NMe2)2 (X = NMe2, dimethylamido)", "ωB97M-V": 5.71, "PBE0-D3(BJ)": 5.72, "r²SCAN-D4": 5.79, "B2GP-PLYP-D3(BJ)": 5.66, "CCSD(T)": 5.73}], "agreement": {"margin": 0.05, "all methods": {"on_each_member's_sign": {"agree": 4, "disagree": 0}, "on_each_pair's_order": {"agree": 5, "disagree": 0, "too_close_to_tell": 1}}, "PBE0-D3(BJ) against ωB97M-V": {"on_each_member's_sign": {"agree": 4, "disagree": 0}, "on_each_pair's_order": {"agree": 5, "disagree": 0, "too_close_to_tell": 1}, "mean_difference": 0.0125, "mean_absolute_difference_as_percent_of_the_mean_size": 0.3, "mean_absolute_difference_in_changes_between_members_as_percent_of_their_mean_size": 2.4}, "r²SCAN-D4 against ωB97M-V": {"on_each_member's_sign": {"agree": 4, "disagree": 0}, "on_each_pair's_order": {"agree": 5, "disagree": 0, "too_close_to_tell": 1}, "mean_difference": 0.07, "mean_absolute_difference_as_percent_of_the_mean_size": 1.1, "mean_absolute_difference_in_changes_between_members_as_percent_of_their_mean_size": 4.8}, "B2GP-PLYP-D3(BJ) against ωB97M-V": {"on_each_member's_sign": {"agree": 4, "disagree": 0}, "on_each_pair's_order": {"agree": 5, "disagree": 0, "too_close_to_tell": 1}, "mean_difference": -0.01, "mean_absolute_difference_as_percent_of_the_mean_size": 0.4, "mean_absolute_difference_in_changes_between_members_as_percent_of_their_mean_size": 3.0}, "CCSD(T) against ωB97M-V": {"on_each_member's_sign": {"agree": 3, "disagree": 0}, "on_each_pair's_order": {"agree": 3, "disagree": 0}, "mean_difference": 0.0167, "mean_absolute_difference_as_percent_of_the_mean_size": 0.2, "mean_absolute_difference_in_changes_between_members_as_percent_of_their_mean_size": 0.5}}}, {"quantity": "the adiabatic electron affinity, in eV", "methods_and_checks": ["Single points in PySCF, in a triple-zeta basis with diffuse functions (quadruple zeta for CCSD(T)), on ωB97X-D3(BJ) structures, with a shared spin–orbit shift and, unless the value is vertical, zero-point energy. A member may never have been made. Each ion has the lowest form that any start reached. Other isomers weren't searched for, and may lie lower. The check that follows covers only the members that are marked as within it. On 36 measured adiabatic electron affinities of transition metals' compounds (mostly oxides and carbonyls, with only two halides), ωB97M-V is off by a mean of 0.20 eV (9.8%), which passes the limit of 12% that was set beforehand, as do its trends."], "members": [{"member": "HfCp2H (X = Cp)", "note": "The methods disagree on the spin of HfCp2H⁻: the singlet is lower in B2GP-PLYP-D3(BJ), by up to 0.05 eV. The relaxed HfCp2H⁻ is taken as the triplet in every method. HfCp2H⁻ holds its electron so weakly that more diffuse functions might bind it markedly more.", "ωB97M-V": 0.1, "PBE0-D3(BJ)": 0.25, "r²SCAN-D4": 0.32, "B2GP-PLYP-D3(BJ)": 0.15}, {"member": "HfHF2 (X = F)", "ωB97M-V": 0.86, "PBE0-D3(BJ)": 0.79, "r²SCAN-D4": 0.73, "B2GP-PLYP-D3(BJ)": 0.88, "CCSD(T)": 1.0}, {"member": "HfHCl2 (X = Cl)", "ωB97M-V": 1.05, "PBE0-D3(BJ)": 1.01, "r²SCAN-D4": 1.04, "B2GP-PLYP-D3(BJ)": 1.06, "CCSD(T)": 1.19}, {"member": "HfH(NMe2)2 (X = NMe2, dimethylamido)", "ωB97M-V": 0.05, "PBE0-D3(BJ)": -0.02, "r²SCAN-D4": 0.01, "B2GP-PLYP-D3(BJ)": 0.09, "CCSD(T)": 0.25}], "agreement": {"margin": 0.05, "all methods": {"on_each_member's_sign": {"agree": 3, "disagree": 0, "too_close_to_tell": 1}, "on_each_pair's_order": {"agree": 5, "disagree": 0, "too_close_to_tell": 1}}, "PBE0-D3(BJ) against ωB97M-V": {"on_each_member's_sign": {"agree": 3, "disagree": 0, "too_close_to_tell": 1}, "on_each_pair's_order": {"agree": 5, "disagree": 0, "too_close_to_tell": 1}, "mean_difference": -0.0075, "mean_absolute_difference_as_percent_of_the_mean_size": 16.0, "mean_absolute_difference_in_changes_between_members_as_percent_of_their_mean_size": 18.4}, "r²SCAN-D4 against ωB97M-V": {"on_each_member's_sign": {"agree": 3, "disagree": 0, "too_close_to_tell": 1}, "on_each_pair's_order": {"agree": 5, "disagree": 0, "too_close_to_tell": 1}, "mean_difference": 0.01, "mean_absolute_difference_as_percent_of_the_mean_size": 19.4, "mean_absolute_difference_in_changes_between_members_as_percent_of_their_mean_size": 28.7}, "B2GP-PLYP-D3(BJ) against ωB97M-V": {"on_each_member's_sign": {"agree": 3, "disagree": 0, "too_close_to_tell": 1}, "on_each_pair's_order": {"agree": 5, "disagree": 0, "too_close_to_tell": 1}, "mean_difference": 0.03, "mean_absolute_difference_as_percent_of_the_mean_size": 5.8, "mean_absolute_difference_in_changes_between_members_as_percent_of_their_mean_size": 3.7}, "CCSD(T) against ωB97M-V": {"on_each_member's_sign": {"agree": 2, "disagree": 0, "too_close_to_tell": 1}, "on_each_pair's_order": {"agree": 3, "disagree": 0}, "mean_difference": 0.16, "mean_absolute_difference_as_percent_of_the_mean_size": 24.5, "mean_absolute_difference_in_changes_between_members_as_percent_of_their_mean_size": 6.0}}}, {"quantity": "the peak of the total cross section for ionisation by electrons, in Å²", "methods_and_checks": ["The binary-encounter-Bethe (BEB) model, on PySCF's Hartree–Fock orbitals with its threshold moved to DFT's ionisation energy, or on G₀W₀'s levels from ωB97X-D3(BJ). Both have core potentials beyond Ne. On 1 measured peak cross section of a transition metal's compound, BEB on Hartree–Fock's levels is off by 0.30 Å² (2.0%), but that is too few to judge."], "members": [{"member": "HfCp2H (X = Cp)", "BEB on Hartree–Fock's levels": 26.9, "BEB on G₀W₀'s levels": 30.4}, {"member": "HfHF2 (X = F)", "BEB on Hartree–Fock's levels": 6.28, "BEB on G₀W₀'s levels": 7.26}, {"member": "HfHCl2 (X = Cl)", "BEB on Hartree–Fock's levels": 10.9, "BEB on G₀W₀'s levels": 12.0}, {"member": "HfH(NMe2)2 (X = NMe2, dimethylamido)", "BEB on Hartree–Fock's levels": 20.8, "BEB on G₀W₀'s levels": 23.6}], "agreement": {"BEB on G₀W₀'s levels against BEB on Hartree–Fock's levels": {"on_each_member's_sign": {"agree": 4, "disagree": 0}, "on_each_pair's_order": {"agree": 6, "disagree": 0}, "mean_difference": 2.09, "mean_absolute_difference_as_percent_of_the_mean_size": 12.9, "mean_absolute_difference_in_changes_between_members_as_percent_of_their_mean_size": 12.9}}}, {"quantity": "the mean static electronic polarisability, in Å³", "methods_and_checks": ["ωB97M-V without its VV10 term, in PySCF, with all electrons in x2c-TZVPPall and diffuse functions. The polarisability is the electronic part alone, from the dipole in small static fields. The check that follows covers only the members that are marked as within it. On 16 measured polarisabilities (of hydrides, halides, three metallocenes and OsO4), ωB97M-V is off by a mean of 0.31 Å³ (3.6%), which passes the limit of 6% that was set beforehand, as do its trends."], "members": [{"member": "HfCp2H (X = Cp)", "ωB97M-V": 21.5}, {"member": "HfHF2 (X = F)", "ωB97M-V": 7.4}, {"member": "HfHCl2 (X = Cl)", "ωB97M-V": 11.2}, {"member": "HfH(NMe2)2 (X = NMe2, dimethylamido)", "ωB97M-V": 19.3}]}]}